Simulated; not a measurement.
{"formula": "CaMg2VF8", "space_group": "Cmmm", "property": "lattice thermal conductivity", "of": {"temperature_K": 300}, "method": {"name": "the phonons' Boltzmann equation with three-phonon, four-phonon and isotope scattering but none by spins, and wave-like tunnelling between branches, on forces from r²SCAN+U", "program": "The DFT code, phono3py 4.13 and FourPhonon 1.3, with our own scripts for the force constants", "known_error": "In our test of r²SCAN near 300 K on 44 crystals that are bonded in three dimensions, it lay typically 13% above single crystals' measured values and 50% above polycrystals', and one in ten was off by a factor of 2. None of those was a metal or a magnet, or held hydrogen."}, "notes": ["Ca and Mg are ordered here on sites with like surroundings, over which a real sample may mix them at random. The conductivity is the ordered model's. Scattering by disorder is left out, so the disordered alloy's may be several times lower, above all where it mixes unlike masses.", "The conductivity is a mean over directions, for the perfect lattice as it is at 0 K, whether or not that survives to this temperature.", "The force constants were fitted to the forces in 118 randomly displaced supercells, with Born charges found by perturbation theory with PBEsol+U, on the crystal as relaxed in that, with a U of 2.4 eV on V.", "The forces are those of the ferromagnetic state that was calculated, at 0 K. Heat that the spins carry is left out, and so is their scattering of phonons. That scattering would lower the lattice's part, above all where the spins are disordered. In our test at 300 K, MnF₂, MnO and MnTe, and NiO and Fe₂O₃ with a U, came out at 0.7 to 1.4 times their measured conductivities, but Cr₂O₃ at 3.4 times.", "The strongest bonds set the cubic forces' share, which says little of a loosely held atom.", "The carriers' medians are weighted by the heat that each mode carries, and that of the free path needn't be the product of the other two. These medians follow whichever modes still carry the heat, so more scattering can raise them.", "Branches are counted from the lowest at each wavevector.", "The phonons' mesh has 686 wavevectors, and a listed mode's share of the heat is that of all its equivalent wavevectors together. The modes nearest Γ also stand for the longer waves that the mesh misses, so their shares, and those of the lowest frequencies, depend on the mesh.", "Tunnelling between branches is in the conductivity, and is left out of the shares of the heat and of the medians.", "An element's sites are numbered in the order in which the structure lists them.", "The heat capacity and the diffusivity too are the vibrations' alone.", "Wavevectors q are in the reciprocal axes of the conventional cell.", "The remaining notes are on the crystal's structure and ground state.", "In our tests on five chlorides and bromides, the gap in r²SCAN with a U was up to 1.5 eV too narrow. We have tested no fluoride, whose gap may be several eV too narrow.", "r²SCAN+U can choose the wrong magnetic order, or give one to a crystal that really has none."], "caution": "The crystal's structure or ground state is in some doubt; see the notes after the results.", "values": {"conductivity_W_per_m_K": 9.4, "conductivity_by_axis_W_per_m_K": {"a": 9.2, "b": 7.5, "c": 12}, "isotopically_pure_conductivity_W_per_m_K": 9.4, "conductivity_in_100_nm_grains_W_per_m_K": 7.6, "conductivity_by_axis_within_one_100_nm_grain_W_per_m_K": {"a": 7.4, "b": 6.2, "c": 9.3}, "frequency_below_which_heat_is_carried_in_100_nm_grains_cm-1": {"50%": 123, "90%": 288}, "percent_of_heat_by_the_lowest_three_branches_in_100_nm_grains": 40, "lattice_thermal_diffusivity_mm2_per_s": 3.4, "isochoric_heat_capacity_MJ_per_m3_K": 2.78, "heat_carriers": {"median_free_path_nm": 12, "median_speed_km_per_s": 3.2, "median_lifetime_ps": 3.5, "percent_of_heat_capacity_that_carries_half_the_heat": 3.4}, "frequency_below_which_heat_is_carried_cm-1": {"50%": 107, "90%": 267}, "percent_of_heat_by_frequency_cm-1": {"0 to 50": 16, "50 to 100": 31, "100 to 150": 19, "150 to 200": 14, "200 to 250": 8, "250 to 300": 5, "300 to 350": 3, "over 350": 4}, "percent_of_heat_by_branch": {"1": 22, "2": 18, "3": 9, "4": 9, "5": 3, "6": 3, "7 to 36": 36}, "modes_that_carry_the_most_heat": [{"branch": 4, "at": "q = (1/7, 1/7, 1/7)", "equivalent_wavevectors": 8, "frequency_cm-1": 82, "speed_km_per_s": 7.0, "lifetime_ps": 6.3, "percent_of_heat": 1.6}, {"branch": 3, "at": "q = (0, 0, 1/7)", "equivalent_wavevectors": 2, "frequency_cm-1": 53, "speed_km_per_s": 7.0, "lifetime_ps": 17, "percent_of_heat": 1.6}, {"branch": 1, "at": "q = (0, 1/7, 1/7)", "equivalent_wavevectors": 4, "frequency_cm-1": 34, "speed_km_per_s": 3.9, "lifetime_ps": 30, "percent_of_heat": 1.4}, {"branch": 2, "at": "q = (0, 0, 1/7)", "equivalent_wavevectors": 2, "frequency_cm-1": 31, "speed_km_per_s": 4.2, "lifetime_ps": 42, "percent_of_heat": 1.3}, {"branch": 2, "at": "q = (1/7, 0, 0)", "equivalent_wavevectors": 2, "frequency_cm-1": 29, "speed_km_per_s": 4.1, "lifetime_ps": 46, "percent_of_heat": 1.3}, {"branch": 1, "at": "q = (1/7, 1/7, 0)", "equivalent_wavevectors": 4, "frequency_cm-1": 34, "speed_km_per_s": 3.8, "lifetime_ps": 31, "percent_of_heat": 1.3}, {"branch": 1, "at": "q = (1/7, 1/7, 1/7)", "equivalent_wavevectors": 8, "frequency_cm-1": 40, "speed_km_per_s": 3.2, "lifetime_ps": 22, "percent_of_heat": 1.2}, {"branch": 2, "at": "q = (1/7, 1/7, 1/7)", "equivalent_wavevectors": 8, "frequency_cm-1": 56, "speed_km_per_s": 5.3, "lifetime_ps": 8.0, "percent_of_heat": 1.2}], "heat_capacity_weighted_anharmonic_linewidth_percent_of_frequency": 2.1, "cubic_forces_at_classical_thermal_displacements_percent_of_harmonic": 20, "four_phonon_percent_of_heat_carrying_phonons_scattering": 14, "tunnelling_percent_of_conductivity": 7}, "structure": {"cell": {"a": 6.82, "b": 6.876, "c": 6.368}, "sites": [["Ca", "2a", 0, 0, 0], ["Mg", "4l", 0, 0.5, 0.2561], ["V", "2d", 0, 0, 0.5], ["F", "4i", 0, 0.322, 0], ["F", "4j", 0, 0.3083, 0.5], ["F", "8o", 0.2123, 0, 0.2656]], "relaxed_in": "r²SCAN+U (U = 1 eV on V)", "starting_structure": "a calculated one from the Alexandria database"}, "ground_state": {"method": "r²SCAN+U", "program": "dft", "energy_above_hull_meV_per_atom": 43, "magnetic_order": "ferromagnetic", "kind_of_order_is_decided_in_this_method": false}, "notes_on_the_results": {"notes": ["The conductivity would be 19% higher without four-phonon scattering, and 1% lower in the relaxation-time approximation.", "Our own correction for the longest sound waves, which phono3py's mesh samples poorly, gives 8% of the conductivity.", "The grains' walls are taken to scatter every phonon. The conductivity in grains includes 0.67 W/(m K) of tunnelling, which was calculated again with the walls' scattering added to the modes' widths. The values by axis within one grain include tunnelling.", "Tunnelling isn't calculated again for the mean values without four-phonon scattering and with one isotope of each element, but is held at 0.66 W/(m K).", "By the fitted force constants, the lowest optical mode at Γ is 55 cm⁻¹, with 100% of its kinetic energy on F (56% on F3 and 27% on F1); and the lowest mode of the waves that double the cell, at q = (0, 0, 1/2), is 74 cm⁻¹, moving the atoms mostly along b, with 57% of its kinetic energy on F (35% on F3 and 19% on F2), 31% on V and 12% on Mg. A mode can be low because its atoms are heavy, so these shares needn't show which atom is held most loosely.", "A separate calculation of its harmonic spectrum, by frozen waves, found no imaginary mode at its own wavevectors.", "The remaining notes are on the crystal's structure and ground state.", "The magnetic order is undecided, since the lowest states are too close to rank with confidence.", "The gap depends on the order: in r²SCAN+U and on the same k-points, another state, with opposed spins and no net moment, has a gap that is 0.12 eV wider."]}, "run_times": {"this_property": ["Drawing of randomly displaced supercells: 2 s on 4 vCPUs (AMD EPYC).", "r²SCAN+U single point, 92 runs (spin-polarised): from 8 s (36 atoms, 12 k-points) to 28 s (60 atoms, 12 k-points) on 16 vCPUs (AMD EPYC), summing to 23 min.", "r²SCAN+U single point, 30 runs (spin-polarised): from 26 s to 33 s (both of those: 36 atoms, 2×2×2 k-mesh) on 4 vCPUs (AMD EPYC), summing to 14 min.", "PBEsol+U single point, 2 runs (12 atoms, spin-polarised): 9 s (72 k-points) and 18 s (256 k-points) on 4 vCPUs (AMD EPYC).", "PBEsol+U relaxation (12 atoms, 72 k-points, spin-polarised, 5 steps): 14 s on 4 vCPUs (AMD EPYC).", "PBEsol+U single point with band energies (12 atoms, 256 k-points, bands at 91 k-points, spin-polarised): 17 s on 16 vCPUs (AMD EPYC).", "PBEsol+U single point with band energies (12 atoms, 256 k-points, bands at 16 k-points, spin-polarised): 21 s on 4 vCPUs (AMD EPYC).", "PBEsol+U DFPT permittivity and Born charges with their ground state (12 atoms, 96 k-points, further k-points of its own for the field's response, spin-polarised): 22 s on 16 vCPUs (AMD EPYC).", "phono3py and FourPhonon, phonon Boltzmann transport with three-phonon scattering and randomly sampled four-phonon processes, after a fit of force constants to given forces (12 atoms, 686 three-phonon q-points): 4.1 min on 16 vCPUs (AMD EPYC).", "Together these used 8.4 vCPU-hours."]}}